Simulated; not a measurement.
{"formula": "V2GeC", "space_group": "P6_3/mmc", "property": "the phonon spectrum, its stability, and the vibrational entropy and zero-point energy", "method": {"name": "harmonic phonons, starting from the crystal as relaxed in r²SCAN", "program": "dft", "settings": {"functional": "PBEsol"}, "run_in": "PBEsol", "as_run": ["The crystal was first relaxed again in that method, from 11.73 to 11.53 Å³ per atom."], "by_quantity": ["standard entropy: PBEsol, harmonic, at 298 K, on the crystal relaxed again in that", "heat capacity: PBEsol, harmonic, at constant volume, at 298 K, on the crystal relaxed again in that", "highest phonon at Γ without LO–TO splitting: PBEsol, harmonic, on the crystal relaxed again in that"], "in_general": "Force constants come from frozen waves, after relaxing the crystal again if the functional is another, and the LO–TO splitting from Born charges. Anharmonicity is left out, so a structure that heat keeps stable can have imaginary modes. Soft modes depend strongly on the cell, and therefore on the functional. Nine in ten simple crystals' entropies lie within 6% of measured ones (76 tests; CRC Handbook; Robie and Hemingway, 1995). The DFT code gives the forces and Born charges. Our own scripts find the force constants and frequencies at the calculated wavevectors. phonopy interpolates between them, and the scripts sum over its modes."}, "notes": ["Dispersion: every mode's frequency in cm⁻¹ along three lines from Γ, in the reciprocal axes of the conventional cell, up to the wave that doubles the primitive cell. A point with * is interpolated."], "values": {"has_no_imaginary_phonon_by_PBEsol": true, "lowest_optical_phonon_at_Γ_(negative_if_imaginary)_by_PBEsol_in_cm⁻¹": 117, "highest_phonon_at_Γ_without_the_LO_shift_by_PBEsol_in_cm⁻¹": 700, "lowest_phonon_among_the_waves_that_double_the_cell_(negative_if_imaginary)_by_PBEsol_in_cm⁻¹": 66, "most_imaginary_phonon_(negative_or_0_if_there_is_none)_by_PBEsol_in_cm⁻¹": 0, "top_of_the_phonon_spectrum_by_PBEsol_in_cm⁻¹": 700, "mean_phonon_frequency_by_PBEsol_in_cm⁻¹": 340, "ratio_of_the_lowest_phonon_gap's_upper_edge_to_its_lower_(1_if_there_is_no_gap)_by_PBEsol": 1.03, "zero-point_energy_by_PBEsol_in_meV_per_atom": 63.2, "vibrational_entropy_at_298_K_by_PBEsol_in_J/(K·mol_of_atoms)": 20.0, "harmonic_heat_capacity_at_298_K_by_PBEsol_in_J/(K·mol_of_atoms)": 19.6}, "structure": {"cell": {"a": 3.001, "c": 12.031}, "sites": [["V", "4f", "1/3", "2/3", 0.5888], ["Ge", "2c", "1/3", "2/3", 0.25], ["C", "2a", 0, 0, 0]], "relaxed_in": "r²SCAN", "starting_structure": "a calculated one from the Materials Project"}, "notes_on_the_results": {"notes": ["Harmonic phonons with PBEsol, by frozen waves at 8 distinct wavevectors, interpolated by phonopy from a superlattice that is at least 10 Å across. The crystal was first relaxed again in that method, from 11.73 to 11.53 Å³ per atom. The calculation is without spin, as the crystal had no moments in r²SCAN. The electrons are smeared by 0.15 eV, which weakens any anomaly that comes from the Fermi surface.", "Structure in PBEsol: {\"group\": \"P6_3/mmc\", \"cell\": {\"a\": 2.97, \"c\": 12.076}, \"sites\": [[\"V\", \"4f\", \"1/3\", \"2/3\", 0.5882], [\"Ge\", \"2c\", \"1/3\", \"2/3\", 0.25], [\"C\", \"2a\", 0, 0, 0]]} Neighbours: V has 3 C at 2.02 Å, 3 Ge at 2.60 Å and 9 V (3 at 2.74 and 6 at 2.97 Å). Ge has 6 V at 2.60 Å and 6 Ge at 2.97 Å [anticuboctahedron]. C has 6 V at 2.02 Å [CV₆ octahedron, angles 85 to 95°].", "Stability: no mode is imaginary at the wavevectors that were calculated, and the interpolation finds none between them, though it can miss a weak instability to a uniform strain.", "At Γ the optical modes are at 117 (×2), 121 (×2), 158 (×2), 164, 196, 267 (×2), 270 (×2), 287, 334, 362, 654, 655, 696 (×2) and 700 (×2) cm⁻¹. No mode elsewhere is higher.", "On the zone's boundary, where a wave doubles the cell, the lowest mode at each point is 66 cm⁻¹ at A, 124 cm⁻¹ at M and 125 cm⁻¹ at L. The softest has 52% of its kinetic energy on V and 42% on Ge, and moves the atoms mostly perpendicular to c.", "Branches, with each element's share of their kinetic energy: 16 from 0 to 322 cm⁻¹ (60% V, 37% Ge); 2 from 331 to 362 cm⁻¹ (97% V); 2 from 603 to 655 cm⁻¹ (92% C); 4 from 663 to 700 cm⁻¹ (93% C). The widest gap between them spans 241 cm⁻¹. The lowest gap runs from 322 to 331 cm⁻¹, and the frequency of its upper edge is 1.03 times that of its lower edge.", "The mean frequency is 340 cm⁻¹. By element it is 277 for V, 173 for Ge and 632 for C. At 298 K the root-mean-square displacement along one axis, averaged over all directions, is 0.057 Å for V, 0.069 Å for Ge and 0.062 Å for C.", "The zero-point energy is 63.2 meV per atom, and the vibrational free energy, with it, is 36 meV per atom at 298 K, −52 at 600 K and −225 at 1000 K. At 298 K the entropy is 20.0 and the heat capacity at constant volume 19.6 J/(K·mol of atoms), which is 78% of 3R. These leave out anharmonicity, thermal expansion and the electrons' part.", "Along (ζ, 0, 0), ζ = 0: 0 (×3), 117 (×2), 121 (×2), 158 (×2), 164, 196, 267 (×2), 270 (×2), 287, 334, 362, 654, 655, 696 (×2), 700 (×2); ζ = 1/8*: 62, 73, 97, 107, 119, 134, 143, 166, 176, 189, 221, 248, 270, 271, 276, 304, 339, 360, 651, 652, 690, 691, 694, 696; ζ = 1/4*: 97, 104, 123, 141, 161, 172, 187, 194, 219, 225, 233, 266, 270, 273, 290, 313, 346, 354, 643, 644, 674, 678, 690, 691; ζ = 3/8*: 120, 125, 134, 170, 189, 204, 225, 227, 232, 244, 262, 271, 275, 291, 302, 313, 343, 344, 635, 635, 664, 670, 689, 692; ζ = 1/2: 124, 127, 161, 164, 194, 214, 246, 250, 254, 255, 260, 263, 276, 279, 321, 321, 331, 336, 631, 632, 663, 669, 690, 694.", "Along (ζ, ζ, 0), ζ = 0: as above; ζ = 1/6: 95, 123, 126, 162, 166, 182, 196, 202, 220, 227, 249, 270, 279, 286, 291, 311, 348, 352, 638, 639, 673, 676, 685, 688; ζ = 1/4*: 127, 140, 156, 166, 198, 206, 226, 230, 245, 250, 264, 277, 298, 302, 305, 308, 345, 346, 617, 619, 673, 673, 680, 683; ζ = 1/3: 150 (×2), 158, 161, 204 (×2), 246 (×2), 260 (×2), 263, 265, 306 (×2), 307 (×2), 342, 344, 603, 607, 677 (×2), 678 (×2); ζ = 1/2: 124, 127, 161, 164, 194, 214, 246, 250, 254, 255, 260, 263, 276, 279, 321, 321, 331, 336, 631, 632, 663, 669, 690, 694.", "Along (0, 0, ζ), ζ = 0: as above; ζ = 1/8*: 17 (×2), 24, 108 (×2), 129 (×2), 154, 158 (×2), 206, 267 (×2), 270 (×2), 284, 335, 361, 654, 655, 696 (×2), 700 (×2); ζ = 1/4*: 34 (×2), 47, 95 (×2), 135, 137 (×2), 156 (×2), 222, 267 (×2), 269 (×2), 277, 338, 358, 655, 655, 697 (×2), 700 (×2); ζ = 3/8*: 50 (×2), 70, 81 (×2), 114, 144 (×2), 153 (×2), 238, 267, 268 (×2), 269 (×2), 343, 353, 655, 655, 698 (×2), 699 (×2); ζ = 1/2: 66 (×4), 92 (×2), 149 (×4), 253 (×2), 268 (×4), 348 (×2), 655 (×2), 699 (×4)."]}, "run_times": {"this_calculation": ["PBEsol single point, 3 runs (8 atoms): from 4 s (128 k-points) to 5 s (1,200 k-points) on 4 vCPUs (AMD EPYC), summing to 14 s.", "PBEsol single point, 30 runs: from 11 s (8 atoms, 1,200 k-points) to 3.1 min (48 atoms, 200 k-points) on 16 vCPUs, summing to 30 min.", "PBEsol relaxation (8 atoms, 432 k-points, 6 steps): 5 s on 4 vCPUs (AMD EPYC).", "phonopy, phonon spectrum and thermal properties from given force constants (8 atoms): 1 s on 4 vCPUs (Intel Xeon).", "phonopy, phonon dispersion from given force constants (8 atoms): 1 s on 4 vCPUs (Intel Xeon).", "Together these used 8.1 vCPU-hours."]}}